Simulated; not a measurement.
{"formula": "Sr6PdCu", "space_group": "R-3", "property": "magnetic ground state among collinear orders", "method": {"name": "r²SCAN", "program": "dft", "known_error": "On metals with no moment on V to Ni or in an f shell in our tests, it told rightly whether a magnet has a net moment or is an antiferromagnet in 4 of 7, gave moments to 7 of 18 that have no magnetic order, and made weak magnets' moments several times too large. Its competing phases and elements may have used any of our builds. Put on one zero, their energies agreed within 0.13 meV per atom in nine of ten, but about one magnetic run in fifty ended in another state."}, "notes": ["The moments are spins alone, and a site's is that within a sphere whose radius is about 0.4 of its atom's shortest bond.", "The polarisation is averaged over about 0.1 eV."], "caution": "Some of these results are doubtful; see the notes after them.", "structure": {"cell": {"a": 7.519, "c": 21.668}, "sites": [["Sr", "18f", 0.003, 0.3429, 0.749], ["Pd", "3a", 0, 0, 0], ["Cu", "3b", 0, 0, 0.5]], "relaxed_in": "r²SCAN", "starting_structure": "a calculated one from the Alexandria database"}, "values": {"magnetic_order": "ferromagnetic", "kind_of_order_is_decided_in_this_method": false, "net_moment_μB_per_formula_unit": 0.24, "magnetisation_T": 0.008, "site_moments_μB": {"Cu": 0.03}, "spin_polarisation_at_fermi_level_percent": 4, "list_of_orders": [{"order": "parallel spins", "energy_meV_per_magnetic_atom": 0}, {"order": "no moments", "energy_meV_per_magnetic_atom": 11.7}]}, "ground_state": {"method": "r²SCAN", "program": "dft", "energy_above_hull_meV_per_atom": 38}, "notes_on_the_results": {"notes": ["By their coarse meshes of k-points, the list's energies can be several meV off.", "The magnetic order is undecided, since no order with opposed spins was tried. The values are for parallel spins. DFT often gives a metal weak moments that the real one lacks, so this one's may not be real.", "This is the lowest state found from two collinear starts. The list's distances and energies, per Pd or Cu atom, are from rougher runs with fewer k-points, on the structure relaxed from parallel spins. With the two compared states relaxed and with the full k-points, the best other state lies 10.3 meV per Pd or Cu atom higher. Most of the moment lies outside the spheres of the atoms that count as magnetic, so these energies aren't couplings between those atoms' spins."]}}